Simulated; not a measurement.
{"formula": "EuGa2Al2", "space_group": "I4/mmm", "property": "phonon-limited electrical resistivity", "method": {"name": "Harmonic phonons and their coupling to each spin's electrons by linear response in PBEsol, without spin–orbit coupling, and then the Boltzmann equation with the spins held in the ground state's order, whose result our own script scales to the converged plasma energies", "program": "dft", "known_error": "It leaves out magnons and disorder of the spins, and in our tests it gave 0.24 to 0.79 times the measured resistivities of seven magnets that are ordered at 300 K, and Fe's current a polarisation of 21%, against 77% measured in a film (arXiv:2412.20531), but no crystal in those tests has f electrons among its bands. Those tests had a wider smearing, of Methfessel and Paxton's kind, than this run, whose Gaussian of 0.05 eV we haven't tested against measurements."}, "notes": ["The mesh of phonons stands for a supercell 12 Å wide.", "The resistivity that is given without an axis is the inverse of the conductivity's mean over directions, any mean free path is a mean too, and each plasma energy a root mean square.", "The current is shared between the spins by Ziman's formula, as if only phonons scattered, and no collision flipped a spin.", "Magnons and disorder of the spins are left out. They add to the resistivity and mix the two spins' currents, the more so the nearer the ordering temperature is, which isn't calculated here. PBEsol treats the f electrons of Eu as ordinary band electrons, which is wrong where they are nearly localised.", "A magnet's phonons are interpolated plainly, with no correction from the mesh for the Fermi surface, which can put λ a fifth or more off.", "These numbers are for spins that are held in order, which can itself make directions differ. If the real crystal orders only below 300 K, or not at all, then at 300 K its current isn't polarised, and any disordered moments may scatter more than the phonons do.", "It's in PBEsol since we don't run r²SCAN's linear response on magnets.", "The remaining notes are on the crystal's structure and ground state.", "r²SCAN puts Eu's filled 4f levels too high, which narrows the gap of a compound of divalent Eu or closes it, and its volume can be 5% too small.", "r²SCAN can choose the wrong magnetic order in a metal."], "caution": "Some of these results are doubtful; see the notes after them.", "structure": {"cell": {"a": 4.275, "c": 10.918}, "sites": [["Eu", "2a", 0, 0, 0], ["Ga", "4e", 0, 0, 0.3861], ["Al", "4d", 0, 0.5, 0.25]], "relaxed_in": "r²SCAN", "starting_structure": "a calculated one from the Materials Project"}, "values": {"resistivity_300K_microohm_cm": 20, "resistivity_by_axis_300K_microohm_cm": {"a": 18, "c": 26}, "current_weighted_mean_free_path_300K_nm": 11, "currents_spin_polarisation_towards_the_majority_percent": 8, "largest_size_of_that_polarisation_along_any_direction_percent": 13, "carriers_by_spin": {"majority": {"plasma_energy_eV": 2.4, "states_at_fermi_level_per_eV_per_atom": 0.2, "electron_phonon_coupling_lambda": 0.18, "transport_electron_phonon_coupling": 0.19}, "minority": {"plasma_energy_eV": 3.0, "states_at_fermi_level_per_eV_per_atom": 0.15, "electron_phonon_coupling_lambda": 0.34, "transport_electron_phonon_coupling": 0.35}}}, "measured": ["The measured Néel temperature is 19.5 K, by neutron diffraction, on a single crystal (Moya et al., arXiv:2110.11935, 2021)."], "ground_state": {"method": "r²SCAN", "program": "dft", "energy_above_hull_meV_per_atom": 0, "magnetic_order": "ferromagnetic"}, "notes_on_the_results": {"notes": ["The values aren't for the structure given, but for the one to which it relaxes again in PBEsol, where its volume is 2.6% smaller. The moments within its atoms' spheres are 2% below the ground state's, and its net moment is 6.97 μB per formula unit, against the ground state's 7.04.", "Any mean free path isn't scaled to the converged plasma energies, and its convergence wasn't checked. With an eighth of the points on the mesh for the Fermi surface, the resistivity differs by up to 4%. For a spin that carries much of the current, the density of states on the mesh for the Fermi surface is 5% below the converged one, so λ is probably about as much too low. The phonons' own mesh wasn't refined. At q = (0.5, 0, 0.5) in the reciprocal axes of the cell that is given, where a distortion would double the primitive cell, the phonons are merely interpolated, so an instability there could be missed."]}, "run_times": {"this_property": ["PBEsol single point, 2 runs (5 atoms, spin-polarised): 6 s (128 k-points) and 6 s (864 k-points) on 4 vCPUs.", "PBEsol relaxation (5 atoms, 400 k-points, spin-polarised, 5 steps): 13 s on 4 vCPUs (Intel Xeon).", "PBEsol relaxation (5 atoms, 864 k-points, spin-polarised, 5 steps): 4 s on 16 vCPUs (AMD EPYC).", "PBEsol DFPT electron–phonon coupling with its ground state and Boltzmann resistivity (5 atoms, 2,000 k-points, 16-point q-mesh, 8,192-point fine k- and q-mesh, spin-polarised): 15 min on 60 vCPUs (Intel Xeon).", "Together these used 15 vCPU-hours."]}}